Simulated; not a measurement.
{"formula": "CoAgZn2", "space_group": "P4/mmm", "property": "altermagnetism and spin splitting", "method": {"name": "r²SCAN", "program": "dft", "known_error": "Its classing of a given order agreed with a second analysis for all 137 antiferromagnets in our tests, so it is as sure as the calculated order and structure."}, "notes": ["In the calculated order, spins are opposed in all of the Co–Co pairs at 2.96 Å and in none at 4.19 Å. The real crystal's pattern can be another.", "The remaining notes are on the crystal's structure and ground state.", "r²SCAN puts the magnetic metals Cr, Fe and Co too low in energy beside many of their compounds, so one that has been made can seem unstable, most of all where that element is among its competing phases.", "r²SCAN can give a metal moments that are too large, or that the real one lacks, and can choose the wrong order."], "values": {"is_altermagnet": false, "largest_spin_moment_within_a_sphere_μB": 1.52}, "structure": {"cell": {"a": 2.961, "c": 6.263}, "sites": [["Co", "1a", 0, 0, 0], ["Ag", "1b", 0, 0, 0.5], ["Zn", "2h", 0.5, 0.5, 0.2157]], "relaxed_in": "r²SCAN", "starting_structure": "a calculated one from the Alexandria database"}, "ground_state": {"method": "r²SCAN", "program": "dft", "energy_above_hull_meV_per_atom": 52, "magnetic_order": "antiferromagnetic"}, "notes_on_the_results": {"notes": ["It isn't an altermagnet, since a translation takes one spin's atoms to the other's, which makes the two spins' bands the same at every k-point. None of the orders that were searched is one."]}}